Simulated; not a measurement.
{"formula": "BaCu2HfSe4", "space_group": "I222", "property": "orbital make-up of the electronic states", "method": {"name": "r²SCAN+rVV10, with Löwdin's projections of the states", "program": "our DFT code", "known_error": "In our tests on 61 crystals, our DFT code and VASP agreed within 0.05 eV on a centre and 1 point on a share nine times in ten, but another choice of orbitals often changes a share by 10 to 60% of itself, and typically moves a centre by 0.1 eV, or by 0.3 for an early metal's d and 0.7 for a metal's p."}, "notes": ["Our DFT code projects the states on free atoms' orbitals, made orthogonal by Löwdin's method, and our own script averages over energy, so counts and shares are approximate.", "A shell's centre is the mean energy of the middle 80% of its filled states, over all its element's atoms, and its marks are the means around their 10% and 90% points. Its count includes its share of the bonds, so a formally empty shell has one too.", "Energies are from the valence-band top, and states are counted down to −12 eV, or −17 for Ba 5p, Hf 5d and Se 4p. A shell may have gaps between its marks, so its centre is a mean and needn't be a level. Weight in a distant band can pull a mark far out, and the centre too.", "The shares of the highest filled and the lowest empty state are means over any states that are degenerate with them. Those within 0.3 eV can differ, since a flatter band nearby can outweigh that state.", "The rest of the states lies in shells that aren't named, such as most elements' outer s, or in no orbital, as between the atoms. Most metals' empty p shells aren't projected on, so their neighbours' counts and shares take in part of that weight.", "The empty d shell of Ba is projected on for the shares, and not for the counts.", "The d shell of Ba is wide enough to take in part of the neighbours' states, so its weight in the filled states can be too high.", "These states are calculated without spin–orbit coupling, which would split Ba 5p, Hf 5d and Se 4p.", "The remaining notes are on the crystal's structure and ground state.", "r²SCAN+rVV10 puts Cu's and Ag's filled d levels too high, so such a compound's gap is typically 0.6 to 1.1 eV too narrow, and can close."], "structure": {"cell": {"a": 6.388, "b": 7.748, "c": 8.528}, "sites": [["Ba", "2a", 0, 0, 0], ["Cu", "4j", 0, 0.5, 0.1436], ["Hf", "2c", 0, 0, 0.5], ["Se", "8k", 0.222, 0.186, 0.3231]], "relaxed_in": "r²SCAN+rVV10", "starting_structure": "a calculated one from the Alexandria database"}, "values": {"filled_shells": {"Ba 5p": {"electrons_per_atom": 6.0, "centre_eV": -13.49, "lower_mark_eV": -14.1, "upper_mark_eV": -12.7}, "Cu 3d": {"electrons_per_atom": 9.8, "centre_eV": -2.17, "lower_mark_eV": -3.5, "upper_mark_eV": -1.3}, "Hf 5d": {"electrons_per_atom": 2.7, "centre_eV": null, "lower_mark_eV": null, "upper_mark_eV": -1.6}, "Se 4p": {"electrons_per_atom": 4.8, "centre_eV": -3.17, "lower_mark_eV": -4.9, "upper_mark_eV": -1.4}}, "shares_within_0.3_eV_of_the_valence_band_top_percent": {"Cu 3d": 43, "Se 4p": 39, "Hf 5d": 3, "Ba 5d": 1, "the rest": 14}, "shares_within_0.3_eV_of_the_conduction_band_bottom_percent": {"Hf 5d": 47, "Ba 5d": 17, "Se 4p": 11, "Cu 3d": 2, "the rest": 23}, "shares_of_the_highest_filled_state_percent": {"Cu 3d": 42, "Se 4p": 41, "Hf 5d": 2, "the rest": 15}, "shares_of_the_lowest_empty_state_percent": {"Hf 5d": 43, "Ba 5d": 19, "Se 4p": 10, "Cu 3d": 4, "the rest": 25}}, "ground_state": {"method": "r²SCAN+rVV10", "program": "our DFT code", "energy_above_hull_meV_per_atom": 127, "magnetic_order": "none"}, "notes_on_the_results": {"notes": ["Part of Hf 5d lies far down, among the s bands, which pull its lower mark down to −10.1 eV, and can pull its centre too, which comes out at −3.52 eV, so neither is given as a value.", "The highest energy at which Ba 5p holds most of the states is −13.49 eV, with no empty range between that and the next filled states."]}, "run_times": {"this_property": ["Our DFT code, r²SCAN+rVV10 single point with density of states, 2 runs (8 atoms, 5×5×5 k-mesh, 11×11×11 k-mesh for the density of states): 46 s each on 16 vCPUs (AMD EPYC).", "Of these, the runs added for the analysis of the shells (methods run: r²SCAN+rVV10) used 12 vCPU-minutes.", "Of these, the runs added for the analysis of the band edges (methods run: r²SCAN+rVV10) used 12 vCPU-minutes.", "A calculation may also rest on runs that weren't added for it."]}}